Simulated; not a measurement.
{"formula": "C12H9I2N3Pb", "space_group": "Cc", "property": "surface energy and band edges", "of": {"face": "(0 1 0)", "termination": "PbI, with HI at 0.20 Å beneath it as cut"}, "method": {"name": "r²SCAN+rVV10 on a slab", "program": "dft"}, "notes": ["The cut breaks 5.5 Pb–I (3.36 to 3.38 Å) bonds per nm², besides 5.5 H–I (3.06 to 3.12 Å) contacts, for the two new faces together.", "The slab is bare and stoichiometric. A learned potential (PET-OMat) chose its cut and starting positions, from which r²SCAN+rVV10 relaxed it.", "The values leave out spin–orbit coupling."], "caution": "Some of these results are doubtful; see the notes after them.", "structure": {"cell": {"a": 9.89, "b": 19.403, "c": 8.159, "beta": 115.74}, "sites": [["Pb", "4a", 0.0049, 0.0427, 0.0054], ["C", "4a", 0.0188, 0.3407, 0.0823], ["C", "4a", 0.0345, 0.7869, 0.5939], ["C", "4a", 0.057, 0.277, 0.1857], ["C", "4a", 0.1179, 0.2752, 0.3765], ["C", "4a", 0.1369, 0.1529, 0.3661], ["C", "4a", 0.1574, 0.2132, 0.4671], ["C", "4a", 0.339, 0.2935, 0.0269], ["C", "4a", 0.365, 0.353, 0.1338], ["C", "4a", 0.3749, 0.2303, 0.1101], ["C", "4a", 0.4371, 0.2258, 0.302], ["C", "4a", 0.4656, 0.289, 0.3989], ["C", "4a", 0.4669, 0.1624, 0.3953], ["N", "4a", 0.0326, 0.4014, 0.1683], ["N", "4a", 0.0765, 0.1529, 0.1861], ["N", "4a", 0.4277, 0.3506, 0.3138], ["H", "4a", 0.0097, 0.4456, 0.0964], ["H", "4a", 0.0824, 0.4064, 0.3048], ["H", "4a", 0.1355, 0.3224, 0.4546], ["H", "4a", 0.171, 0.1033, 0.4335], ["H", "4a", 0.2046, 0.2101, 0.6141], ["H", "4a", 0.2898, 0.2991, 0.8803], ["H", "4a", 0.3328, 0.4034, 0.0711], ["H", "4a", 0.3541, 0.1831, 0.0313], ["H", "4a", 0.4425, 0.115, 0.3171], ["I", "4a", 0.2585, 0.0444, 0.862], ["I", "4a", 0.2531, 0.4469, 0.6624]], "relaxed_in": "r²SCAN+rVV10", "starting_structure": "a measured one from the Crystallography Open Database", "slab": {"atoms": 108, "thickness_A": 19.4, "surface_cell": {"a": 8.16, "b": 9.71, "gamma": 113.4}}}, "values": {"surface_energy_J_per_m2": null, "ionisation_energy_eV": null, "electron_affinity_eV": null}, "ground_state": {"method": "r²SCAN+rVV10", "program": "dft", "energy_above_hull_meV_per_atom": 147, "magnetic_order": "none"}, "notes_on_the_results": {"notes": ["More than 3.5 Å below the face, neighbouring atoms move 0.5 Å against each other as the slab relaxes, so it may no longer be a piece of this crystal. So its figures are unreliable, and none is given as a value.", "The remaining notes are on the crystal's structure and ground state.", "Spin–orbit coupling narrows the gap in r²SCAN+rVV10 little, if at all. In our tests on such compounds of Pb, Bi or Po, that gap was typically 20 to 30% narrower than HSE06's, which may itself be too wide."], "on_the_method": {"known_error": "None applies, since it gives no value."}}, "run_times": {"this_property": ["The learned potential PET-OMat, first guess at the structure, which DFT may not use (54 atoms): 23 s on 4 vCPUs (Intel Xeon).", "The learned potential PET-OMat, screening and relaxations of candidate slabs, 8 runs: from 7 s (at most 128 atoms) to 20 min (at most 200 atoms, 7 faces) on 16 vCPUs, summing to 49 min.", "r²SCAN+rVV10 single point, 20 runs: from 8 s (54 atoms, 20 k-points) to 13 min (270 atoms, 21 k-points, cell with vacuum) on 16 vCPUs, summing to 49 min.", "r²SCAN+rVV10 relaxation in a fixed cell, 5 runs (4 k-points, cell with vacuum): from 49 s (108 atoms, 15 steps) to 10 min (270 atoms, 10 steps) on 16 vCPUs, summing to 30 min.", "r²SCAN+rVV10 single point with band energies, 3 runs: from 22 s (54 atoms, 20 k-points, bands at 1 k-point) to 9.1 min (270 atoms, 4 k-points, bands at 14 k-points, cell with vacuum) on 16 vCPUs (Intel Xeon), summing to 15 min.", "HSE06 single point with band energies (54 atoms, 20 k-points, bands at 2 k-points): 2.0 min on 32 vCPUs (Intel Xeon).", "HSE06 single point (162 atoms, 1 k-point, cell with vacuum): 2.0 min on 16 vCPUs (Intel Xeon).", "Together these used 39 vCPU-hours.", "These runs were for 8 cuts of its faces together."]}}